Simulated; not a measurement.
{"formula": "C14H15NO2", "space_group": "P-1", "property": "relaxed structure and formation energy", "method": {"name": "r²SCAN+rVV10", "program": "dft", "known_error": "On molecular and organic crystals with hydrogen in our tests, none with a Hubbard U, it put 14 formation energies 0.1 eV per atom below their measured enthalpies, and made volumes 5% too small, on average. Its competing phases and elements may have used any of our builds. Put on one zero, their energies agreed within 0.13 meV per atom in nine of ten, but about one magnetic run in fifty ended in another state."}, "notes": ["A learned potential took the relaxation's first steps, and DFT finished it. No distortion of lower symmetry was looked for, except any that an order of spins or orbitals brings, so the crystal may be unstable against one.", "The hull is built from a list of measured and predicted phases of these elements, in the same method. Most of those were relaxed by a learned potential and then loosely by DFT, which in a few left the potential's cell as it was.", "The formation energy leaves out zero-point energy, which matters with so much hydrogen.", "The cohesive energy is relative to free atoms, and not to free molecules.", "An organic compound can lie far above the hull and still keep, since its bonds change only over high barriers.", "The groups are judged by their atoms' distances, and leave out bonds to metals.", "A label such as C1 counts that element's sites, in the structure's order.", "The formation energy is relative to graphite, H₂ molecules, O₂ molecules and N₂ molecules.", "Our list of phases has no other structure of this formula, so none was compared.", "In a crystal of molecules, the gap in r²SCAN+rVV10 was typically 35 to 45% narrower than by G₀W₀ in our tests."], "values": {"formation_energy_eV_per_atom": -0.133, "energy_above_hull_meV_per_atom": 195, "cohesive_energy_eV_per_atom": 4.93, "band_gap_eV": 3.0, "gap_is_direct": false, "least_direct_gap_eV": 3.06, "density_g_per_cm3": 1.42, "volume_Å3_per_atom": 8.4, "magnetic_order": "none", "covalent_groups_of_non_metals_per_formula_unit": {"C14H15NO2": 1}, "dimensions_of_bonding": 0, "is_polar": false, "nearest_neighbours_Å": {"C–H": 1.08, "C–O": 1.36, "C–N": 1.37, "C–C": 1.38}, "neighbours": {"C1 and C2": "3 H at 1.09 to 1.10 Å and 1 O at 1.42 Å", "C3": "2 H at 1.09 Å (109° apart), 1 N at 1.46 Å and 1 C at 1.52 Å (N–C–C 110°)", "C4 and C5": "1 O at 1.36 Å and 2 C at 1.38 to 1.41 Å", "C6, C7, C13 and C14": "1 H at 1.08 Å and 2 C at 1.38 to 1.42 Å (C–C–C 107 to 121°)", "C8 and C9": "3 C at 1.39 to 1.50 Å", "C10": "1 N at 1.37 Å and 2 C at 1.39 and 1.45 Å", "C11": "1 H at 1.08 Å, 1 N at 1.37 Å and 1 C at 1.38 Å (N–C–C 108°)", "C12": "2 H at 1.09 and 1.10 Å (107° apart) and 2 C at 1.50 and 1.52 Å (C–C–C 112°)", "H1, H2, H3, H4, H5, H6, H7, H8, H9, H10, H11, H12, H13, H14 and H15": "1 C at 1.08 to 1.10 Å", "O1 and O2": "2 C at 1.36 to 1.42 Å (116 to 118° apart)", "N": "3 C (2 at 1.37 and 1 at 1.46 Å)"}, "lowest_mixture_of_other_formulas": [{"formula": "C", "share_of_atoms": 0.375}, {"formula": "CH4", "space_group": "I-43m", "share_of_atoms": 0.312, "formation_energy_eV_per_atom": -0.258, "structure_is_from": "the Materials Project"}, {"formula": "NH3·H2O", "space_group": "Pbca", "share_of_atoms": 0.219, "formation_energy_eV_per_atom": -0.675}, {"formula": "H2O", "space_group": "R-3", "share_of_atoms": 0.094, "formation_energy_eV_per_atom": -1.067, "structure_is_from": "the Materials Project"}], "energy_above_that_mixture_meV_per_atom": 195}, "measured": ["Measured at 198 K: a = 7.082 Å, b = 8.632 Å, c = 10.345 Å, α = 65.37°, β = 88.98° and γ = 83.89° (Agarwal et al., RSC Adv., 2013; COD 7238799). The relaxed volume is 6.0% smaller. In the measured cell, the relaxed fractional coordinates put every atom but H within 0.14 Å of its measured place, and every H within 0.27 Å. A measured place of H is often rough, above all where it was found with X-rays, which hardly see H and put it too near the atom that it is bonded to.", "Measured: volume 8.68 Å³/atom (293 K, diffraction)."], "structure": {"cell": {"a": 6.901, "b": 8.487, "c": 10.226, "alpha": 64.7, "beta": 89.6, "gamma": 83.45}, "sites": [["C", "2i", 0.1628, 0.0368, 0.3376], ["C", "2i", 0.1748, 0.7308, 0.1745], ["C", "2i", 0.225, 0.585, 0.6046], ["C", "2i", 0.223, 0.3104, 0.1532], ["C", "2i", 0.2214, 0.4922, 0.109], ["C", "2i", 0.2514, 0.2416, 0.0529], ["C", "2i", 0.2497, 0.6001, 0.9653], ["C", "2i", 0.278, 0.3515, 0.9073], ["C", "2i", 0.2769, 0.5317, 0.8637], ["C", "2i", 0.3015, 0.2828, 0.7999], ["C", "2i", 0.3013, 0.3062, 0.5727], ["C", "2i", 0.3107, 0.6478, 0.7082], ["C", "2i", 0.3369, 0.114, 0.8087], ["C", "2i", 0.3364, 0.1295, 0.6651], ["H", "2i", 0.0359, 0.0272, 0.2788], ["H", "2i", 0.0654, 0.6108, 0.5985], ["H", "2i", 0.0727, 0.8052, 0.0814], ["H", "2i", 0.1368, 0.9834, 0.4528], ["H", "2i", 0.1181, 0.7487, 0.2675], ["H", "2i", 0.2494, 0.1025, 0.0855], ["H", "2i", 0.2448, 0.7818, 0.681], ["H", "2i", 0.2495, 0.7399, 0.9303], ["H", "2i", 0.2799, 0.6511, 0.4966], ["H", "2i", 0.2925, 0.9623, 0.3205], ["H", "2i", 0.2865, 0.3734, 0.4561], ["H", "2i", 0.3192, 0.7757, 0.1513], ["H", "2i", 0.366, -0.0054, 0.9073], ["H", "2i", 0.3642, 0.0246, 0.6318], ["H", "2i", 0.4677, 0.6521, 0.6928], ["O", "2i", 0.1907, 0.215, 0.2956], ["O", "2i", 0.1873, 0.5475, 0.2147], ["N", "2i", 0.2832, 0.3973, 0.6555]], "relaxed_in": "r²SCAN+rVV10", "before_relaxation": {"source": "a measured one from the Crystallography Open Database", "space_group": "P-1", "cell": {"a": 7.082, "b": 8.632, "c": 10.345, "alpha": 65.37, "beta": 88.98, "gamma": 83.89}, "sites": [["C", "2i", 0.1692, 0.039, 0.3374], ["C", "2i", 0.19, 0.7187, 0.1765], ["C", "2i", 0.2227, 0.5705, 0.6123], ["C", "2i", 0.2237, 0.3072, 0.1513], ["C", "2i", 0.225, 0.4843, 0.1088], ["C", "2i", 0.2481, 0.2392, 0.0523], ["C", "2i", 0.2523, 0.5883, 0.9675], ["C", "2i", 0.274, 0.3453, 0.909], ["C", "2i", 0.2759, 0.5209, 0.8668], ["C", "2i", 0.2961, 0.2758, 0.8022], ["C", "2i", 0.2966, 0.2958, 0.5789], ["C", "2i", 0.3092, 0.6329, 0.7126], ["C", "2i", 0.33, 0.1122, 0.8095], ["C", "2i", 0.3302, 0.1261, 0.6683], ["H", "2i", 0.0595, 0.0296, 0.2857], ["H", "2i", 0.0826, 0.5933, 0.6101], ["H", "2i", 0.0973, 0.7807, 0.0979], ["H", "2i", 0.1473, 0.9871, 0.4398], ["H", "2i", 0.1522, 0.7426, 0.2585], ["H", "2i", 0.2474, 0.1194, 0.0814], ["H", "2i", 0.2533, 0.7518, 0.6899], ["H", "2i", 0.2551, 0.7079, 0.9388], ["H", "2i", 0.2676, 0.6328, 0.5148], ["H", "2i", 0.2833, 0.9793, 0.317], ["H", "2i", 0.2877, 0.3425, 0.478], ["H", "2i", 0.3157, 0.7561, 0.1467], ["H", "2i", 0.3497, 0.0091, 0.8937], ["H", "2i", 0.3502, 0.0337, 0.6407], ["H", "2i", 0.4475, 0.6345, 0.6977], ["O", "2i", 0.1944, 0.2148, 0.2934], ["O", "2i", 0.197, 0.539, 0.215], ["N", "2i", 0.278, 0.3868, 0.6604]]}}, "notes_on_the_results": {"notes": ["Its volume ends 6% smaller than in the measured structure from which it began. The calculation leaves out thermal and zero-point expansion.", "The strongest bonds, judged by their lengths, form separate C₁₄H₁₅O₂N groups, and the shortest contact between those is H–H at 2.16 Å. Between atoms other than H it is C–C at 3.31 Å.", "No moments survive from a start with parallel spins.", "The band gap is indirect, from a point near k = (0.16, −0.06, 0.25) to the zone-boundary point k = (0, 0.5, 0.5). The least direct gap lies at the zone-boundary point k = (0, 0.5, 0.5). Here k is in the reciprocal axes of the conventional cell."]}, "run_times": {"relaxation_and_ground_state": ["The learned potential PET-MAD, first guess at the structure, which DFT may not use (64 atoms): 43 s on 4 vCPUs (AMD EPYC).", "r²SCAN+rVV10 single point (64 atoms, 24 k-points, spin-polarised): 15 s on 16 vCPUs (Intel Xeon).", "r²SCAN+rVV10 relaxation, 2 runs (64 atoms): 36 s (90 k-points, 2 steps) and 39 s (24 k-points, 15 steps) on 16 vCPUs (Intel Xeon).", "r²SCAN+rVV10 single point with band energies, 2 runs (64 atoms, 24 k-points): 12 s (bands at 15 k-points) and 47 s (bands at 86 k-points) on 16 vCPUs (Intel Xeon).", "Together these used 43 vCPU-minutes."]}}